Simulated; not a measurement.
{"material": "amorphous Si₀.₆Hf₀.₄O₂ on Ga₂AsP", "family": "amorphous insulators on silicon, germanium and other cubic channels", "design": {"channel": "Ga2AsP", "host": "Si", "guest": "Hf", "share": 0.4, "nitrogen": 0}, "what": "band alignment of amorphous Si₀.₆Hf₀.₄O₂ and Ga₂AsP(001), as the mean of 10 stacks", "method": "A stack is periodic, with two abrupt interfaces on Ga₂AsP(001), and has no native oxide, interlayer, hydrogen or fixed charge. Both of the channel's faces end in Ga. The insulator has just enough extra anions to take the electrons of the faces' cut bonds. The channel is an unstrained, ordered cell of eight atoms, and not a random alloy. The insulator was melted and quenched between the faces by the learned potential PET-MAD, with every mass set to 25 u, under restraints that keep the channel whole, its back bonds free of anions, the anions apart and the film unpolarised. Then r²SCAN relaxed it for up to about eight steps at one k-point, with the channel's inner planes held, and lined up the two sides by the potentials at their atoms. The insulator's edges are medians over 6 cells of the glass alone, which PET-MAD quenched and r²SCAN relaxed. They are from PBE0 with 1/ε∞ of exact exchange, in one snapshot of PET-MAD's zero-point and 300 K vibrations. The channel's edges are HSE06's at r²SCAN's lattice, with the valence edge raised as spin–orbit coupling raises r²SCAN's. The code is our DFT code, but for the channel's lattice and spin–orbit shift and the glass's ε∞, which are VASP's. The optical permittivity is from r²SCAN in VASP.", "check_against_measurements": {"summary": "This method failed its check, against internal photoemission from one group on 12 channels and photoemission from seven groups on silicon. Between channels, a change in the insulator's conduction edge over the channel's valence edge was 0.68 eV off (root mean square), where 0.5 was allowed and predicting no change gives 0.70. A change of insulator was 0.69 eV off for electrons, against 0.64, and 0.87 for holes, against 0.92. Without silica, both were about twice as far off as predicting no change. Against internal photoemission, the conduction edges of insulators other than silica lay 0.5 eV too low on silicon, on average, and 0.5 eV too high on germanium. Barriers for holes were 0.7 eV too high on average, and Al₂O₃'s and HfO₂'s on silicon 0.9 to 2.3 eV too high. Nine of the alloy channels weren't compared, SiGe among them. The channel's gap, which the barrier for electrons subtracts, is unchecked, as are the density, the permittivity and the bonds.", "properties": {}}, "caveats": ["The potential feels no long-range field, and it sets where the ions near the interface end up, and so the interface's dipole. Melting eight pairs again in r²SCAN moved their mean barriers by up to 0.7 eV, and the standard errors leave that out.", "A stack has a gap if r²SCAN gives it over 0.3 eV at its one k-point. The others are averaged in, and the mean is unsound if they are the majority.", "By our own rule, a cell is partly crystallised if its cations' strongest Bragg peak is over half a perfect crystal's. Glassy ones have 0.15 to 0.4 of it, and some lie between.", "The hybrid's gaps of these glasses can miss those of real films by about 2 eV either way. Silica's is 9.9 eV against a measured 8.9 (Afanas'ev and Stesmans, 2000)."], "percent_of_stacks_with_a_gap": 100.0, "channel_gap_ev": 1.815, "values": {"electron_barrier_ev": 2.679, "hole_barrier_ev": 3.487, "insulator_gap_ev": 7.98, "density_g_cm3": 4.301, "optical_permittivity": 2.578}, "standard_errors_of_sampling": {"electron_barrier_ev": 0.2, "hole_barrier_ev": 0.168, "insulator_gap_ev": 0.139, "density_g_cm3": 0.071, "optical_permittivity": 0.025}, "standard_deviation_between_stacks_ev": 0.503, "with_the_glass_edges_from": {"r2scan": {"electron_barrier_ev": 1.929, "hole_barrier_ev": 1.572}, "hse06": {"electron_barrier_ev": 2.117, "hole_barrier_ev": 2.354}, "dielectric_dependent_pbe0_at_rest": {"electron_barrier_ev": 2.927, "hole_barrier_ev": 3.64}}, "partly_crystallised_but_counted_with_the_rest": {"stacks": "0 of 10", "cells_of_the_glass": "0 of 6"}, "definitions": "The barrier for holes is the channel's valence edge less the insulator's, and that for electrons is the insulator's conduction edge less the channel's. By our own rule, the glass's valence edge passes over one filled level for every 20 anions, which in oxides usually puts it 0.2 to 0.7 eV under the highest, and with nitrogen can put it further. Its conduction edge passes over up to as many empty levels that are spread over fewer than ten atoms.", "run_times": ["r²SCAN and HSE06 on the channel's crystal in our DFT code (8 atoms): 49 s on 16 vCPUs (AMD EPYC).", "melt, quench and vibrations of the glass with PET-MAD, 6 runs (105 atoms): 2,410 to 2,754 s each on 4 vCPUs (AMD EPYC).", "r²SCAN relaxation of the glass in our DFT code, 6 runs (105 atoms): 123 to 707 s each on 16 vCPUs (AMD EPYC, Intel Xeon).", "levels of the glass in our DFT code, once with HSE06 and twice with dielectric-dependent PBE0, 6 runs (105 atoms): 325 to 522 s each on 16 vCPUs (AMD EPYC).", "melt and quench of the insulator on the channel with PET-MAD, 10 runs (235 atoms): 543 to 1,776 s each on 16 vCPUs (AMD EPYC, Intel Xeon).", "r²SCAN relaxation of the stack in our DFT code, 10 runs (235 atoms): 222 to 761 s each on 16 vCPUs (AMD EPYC, Intel Xeon)."]}